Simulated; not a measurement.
{"formula": "Ce3PS2", "space_group": "Immm", "property": "relaxed structure and formation energy", "method": {"name": "r²SCAN", "program": "dft", "known_error": "On compounds other than oxides and halides in our tests, it missed measured formation enthalpies by 0.06 eV per atom and volumes by 1.6% on average. Its competing phases and elements may have used any of our builds. Put on one zero, their energies agreed within 0.13 meV per atom in nine of ten, but about one magnetic run in fifty ended in another state."}, "notes": ["A learned potential took the relaxation's first steps, and DFT finished it. No distortion of lower symmetry was looked for, except any that an order of spins or orbitals brings, so the crystal may be unstable against one.", "The hull is built from a list of measured and predicted phases of these elements, in the same method. Most of those were relaxed by a learned potential and then loosely by DFT, which in a few left the potential's cell as it was.", "The states at the Fermi level are averaged over about 0.1 eV.", "A label such as Ce1 counts that element's sites, in the structure's order.", "The formation energy is relative to fcc Ce, black P (measured enthalpies usually start from red P or else from white P, which lies higher) and orthorhombic S₈.", "Our list of phases has no other structure of this formula, so none was compared.", "r²SCAN leaves the 4f electron of trivalent Ce at the Fermi level, which can make an insulator a metal. A partly filled 4f shell has several states in r²SCAN, and a calculation can end in one that is up to 0.1 eV per atom above the lowest.", "r²SCAN can give a metal moments that are too large, or that the real one lacks, and can choose the wrong order.", "The moment on Ce is the spin alone, without the orbital moment, which opposes the spin and is usually larger."], "caution": "Some of these results are doubtful; see the notes after them.", "values": {"formation_energy_eV_per_atom": -2.195, "energy_above_hull_meV_per_atom": 0, "cohesive_energy_eV_per_atom": 5.73, "band_gap_eV": 0.0, "states_at_fermi_level_per_eV_per_atom": 0.6, "unenhanced_sommerfeld_coefficient_mJ_per_K2_per_mol_of_atoms": 1.43, "density_g_per_cm3": 5.68, "volume_Å3_per_atom": 25.11, "magnetic_order": "antiferromagnetic", "kind_of_order_is_decided_in_this_method": false, "net_moment_μB_per_formula_unit": 0.0, "dimensions_of_bonding": 3, "is_polar": false, "nearest_neighbours_Å": {"Ce–P": 2.91, "Ce–S": 2.93}, "neighbours": {"Ce1": "2 P at 2.93 Å and 4 S at 2.93 Å [CeP₂S₄ octahedron]", "Ce2": "2 P at 2.91 Å and 4 S (2 at 2.93 and 2 at 2.95 Å) [CeP₂S₄ octahedron]", "P": "6 Ce (4 at 2.91 and 2 at 2.93 Å)", "S": "6 Ce (4 at 2.93 and 2 at 2.95 Å)"}, "lowest_mixture_of_other_formulas": [{"formula": "Ce6PS5", "space_group": "C2/m", "share_of_atoms": 0.5, "formation_energy_eV_per_atom": -2.276, "structure_is_from": "Alexandria"}, {"formula": "Ce2PS", "space_group": "I4_1/amd", "share_of_atoms": 0.5, "formation_energy_eV_per_atom": -2.106, "structure_is_by_analogy": true}], "energy_above_that_mixture_meV_per_atom": -4}, "structure": {"cell": {"a": 4.142, "b": 5.853, "c": 12.43}, "sites": [["Ce", "2a", 0, 0, 0], ["Ce", "4i", 0, 0, 0.336], ["P", "2d", 0.5, 0, 0.5], ["S", "4j", 0.5, 0, 0.1667]], "relaxed_in": "r²SCAN", "before_relaxation": {"source": "a calculated one from the Alexandria database", "space_group": "Immm", "cell": {"a": 4.049, "b": 5.715, "c": 12.122}, "sites": [["Ce", "2a", 0, 0, 0], ["Ce", "4i", 0, 0, 0.334], ["P", "2d", 0.5, 0, 0.5], ["S", "4j", 0.5, 0, 0.1662]]}}, "notes_on_the_results": {"notes": ["Through its 2 P and 4 S, each Ce shares edges with 12 Ce, and corners with 6 Ce (Ce–P/S–Ce 179 to 180°).", "The relaxed crystal is itself among the listed phases, one from Alexandria.", "The magnetic order is undecided, since the lowest states are too close to rank with confidence.", "An earlier run with moments ended about 21 meV per atom below the ground state that is given, in a state of the electrons that the final runs didn't find again. So the crystal's energy is probably too high by about that, and the differences between its magnetic orders are in doubt."]}, "run_times": {"relaxation_and_ground_state": ["The learned potential PET-MAD, first guess at the structure, which DFT may not use (6 atoms): 15 s on 4 vCPUs (AMD EPYC).", "r²SCAN single point, 11 runs (spin-polarised): from 35 s (6 atoms, 64 k-points) to 10 min (6 atoms, 576 k-points) on 4 vCPUs (Intel Xeon), summing to 30 min.", "r²SCAN single point, 12 runs (spin-polarised): from 25 s (12 atoms, 96 k-points, light settings) to 11 min (12 atoms, 288 k-points) on 16 vCPUs (Intel Xeon), summing to 39 min.", "r²SCAN relaxation, 7 runs (spin-polarised): from 38 s (6 atoms, 243 k-points, 6 steps) to 8.1 min (12 atoms, 140 k-points, 4 steps) on 16 vCPUs, summing to 21 min.", "r²SCAN single point (6 atoms, 192 k-points, light settings): 11 s on 4 vCPUs (Intel Xeon).", "r²SCAN single point with band energies, 2 runs (12 atoms, 288 k-points, bands at 150 k-points, spin-polarised): 2.3 to 8.3 min each on 16 vCPUs (Intel Xeon).", "Together these used 21 vCPU-hours."]}}